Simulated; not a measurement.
{"formula": "ZnAl2O4", "space_group": "Fd-3m", "property": "the electronic and static permittivities, Born charges and optical vibrations at Γ", "method": {"name": "the dielectric response, starting from the crystal as relaxed in r²SCAN+rVV10", "program": "our DFT code", "run_in": "r²SCAN+rVV10", "as_run": ["Our DFT code calculated the response to a field by perturbation theory in r²SCAN, and the vibrations at Γ from displacements in r²SCAN+rVV10, for the relaxed crystal."], "by_quantity": ["birefringence: r²SCAN, of the electrons alone, at long wavelengths; in size", "electronic permittivity: r²SCAN", "refractive index: r²SCAN, of the electrons alone, at long wavelengths"], "in_general": "Perturbation theory gives the electronic permittivity and, except in most magnets, the Born charges. Where it can't take the ground state's functional, another stands in. Harmonic vibrations give the ions' part. Against measurements, r²SCAN's electronic permittivity was typically 5% off (HSE06's 2%), at worst 31% high or 66% low, and the top frequency 3%. Across 120 crystals, r²SCAN's static permittivity was typically 4% off below 20, and 21% above. Our DFT code gives the electrons' response and force constants. A repeat uses VASP. Our own scripts take slopes where runs give only forces or Berry phases, impose symmetry and sum rules, find the modes, and apply Gonze and Lee's formulas."}, "notes": ["Our DFT code calculated the response to a field by perturbation theory in r²SCAN, and the vibrations at Γ from displacements in r²SCAN+rVV10, for the relaxed crystal."], "values": {"electronic_permittivity": "3.22 (in r²SCAN)", "static_permittivity": 8.5, "refractive_index": "1.794 (in r²SCAN)", "birefringence": "0 (in r²SCAN)", "lowest_optical_vibration_at_Γ_in_cm⁻¹": 194, "highest_vibration_at_Γ_without_the_longitudinal_shift_in_cm⁻¹": 786, "highest_vibration_at_Γ_with_the_longitudinal_shift_in_cm⁻¹": 836}, "structure": {"origin_choice": 2, "cell": {"a": 8.062}, "sites": [["Zn", "8a", 0.125, 0.125, 0.125], ["Al", "16d", 0.5, 0.5, 0.5], ["O", "32e", 0.264, 0.264, 0.264]], "relaxed_in": "r²SCAN+rVV10", "starting_structure": "a measured one from the Crystallography Open Database"}, "notes_on_the_results": {"notes": ["Electronic permittivity ε∞, with the ions held: 3.22. Well below the gap and above the vibrations, the mean gives a refractive index of 1.794.", "Born charges in e, as means over directions: Zn +2.08, Al +2.91, O −1.98 (principal values −2.23, −1.85 and −1.85).", "Static permittivity, with the ions free and the cell held: 8.48. Of the 5.27 that the ions add to the mean, 3.18 comes from the vibration at 489 cm⁻¹ (kinetic energy 62% Al and 35% O), 0.81 from that at 221 cm⁻¹ (55% Zn, 23% O and 22% Al) and 0.72 from that at 552 cm⁻¹ (50% O and 45% Al). The polar vibrations' mean frequency, weighted by what each adds and taken over inverse squares, is 396 cm⁻¹.", "Optical vibrations at Γ, without the longitudinal shift, in cm⁻¹: 194 (×3), 221* (×3), 257 (×3), 365 (×3), 400 (×2), 425 (×2), 477 (×3), 489* (×3), 512 (×3), 552* (×3), 607 (×2), 663* (×3), 664 (×3), 675, 775, 786. Those marked * are infrared-active. The lowest one's kinetic energy is 94% Zn, and the highest one's 100% O. With the field that a long polar wave brings, the highest frequency in any direction is 836 cm⁻¹, and that vibration's kinetic energy is 56% O and 42% Al."]}, "run_times": {"this_calculation": ["Our DFT code, r²SCAN+rVV10 finite-difference Γ-point phonons with their ground state (14 atoms, 4×4×4 k-mesh): 71 s on 16 vCPUs (AMD EPYC).", "Our DFT code, r²SCAN DFPT permittivity and Born charges with their ground state (14 atoms, 4×4×4 k-mesh, 4×4×4 k-mesh for the field's response in a reduced basis): 51 s on 4 vCPUs (AMD EPYC).", "Together these used 22 vCPU-minutes."]}}